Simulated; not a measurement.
{"what": "the Si 2p XPS line, atom by atom", "series": ["the Si 2p line in this stack, by the atom's bonds and depth, with typical atoms of the commonest and the most unlike bondings", "the Si 2p line of a film, from that of the Si beside it, by the film", "the Si 2p line of Si in each bonding at an interface, from that of the Si there, by the stack"], "stack": "nitrided SiO₂ on Si(001)", "model": "The clean cell has 262 atoms and is 12.2 × 12.2 Å in the plane. It repeats 18 Å of Si and 12 Å of amorphous SiO₂, with no vacuum. In the plane the Si has r²SCAN's lattice constant (a = 5.444 Å). The film is one small, fully bonded network of about 2.3 g/cm³, which stands in for the glass. It has six N atoms near interface 1 and three near interface 2, but its band edges and permittivity are taken as the pure oxide's. The channel's atoms with one, two and three bonds to O or N number 4, 4 and 2 at interface 1, and 4, 6 and 1 at interface 2. The cell is one of 48 networks that were annealed by switching bonds under a model of springs, with five H atoms on chosen sorts of site. The learned potential PET-MAD relaxed the lowest, and r²SCAN chose among eight for a low energy, a clean gap, a small field in the channel and a usual density. The cell was aged until 47 anneals and pushes with PET-MAD proposed nothing that r²SCAN put 0.01 eV lower. r²SCAN then relaxed its atoms and its period. A real interface has many local structures, and this is only one.", "method": "XPS binding energies by ΔSCF in VASP 6.6.1, with plane waves to 420 eV and PAW potentials, in the screened hybrid HSE06, the meta-GGA r²SCAN and the GGA PBEsol, each self-consistent. A binding energy is the total energy with one core electron taken from one atom, less the ground state's, with the atoms held. The valence electrons relax about the hole. The hole is spherical and has no spin, and the other core electrons are frozen, so there are no multiplets, spin–orbit splittings, satellites or widths. The structures were relaxed beforehand in our DFT code's HSE06. The runs have the one k-point (¼, ¼, ¼). The electron leaves the cell, and the hole's periodic images are removed by this study's own solution of Komsa and Pasquarello's model, with the layers' calculated optical permittivities. That leaves a lone hole at its nearest interface, with the thick layer on each side going on for ever, and with any layer of under 8.5 Å between them as it is. No layer has free carriers. The PAW files are H, N, O and Si_GW. VASP's warning from BRMIX comes once, as a charged cell's run starts from neutral atoms' densities, and is harmless there. Where mixing didn't settle, a run went on by direct minimisation, and any error from FEXCP is that first try's.", "known_errors": "Against measurements, this study's HSE06 values (r²SCAN's at metals) were off on average by 0.32 eV (28.4%) in 55 shifts of atoms at interfaces or defects (with the right sign in 50 of the 51 of 0.3 eV or more), 0.33 eV (12.1%) in 16 shifts between layers (with the right sign in 16 of the 16 of 0.3 eV or more) and 0.42 eV (42% of a typical shift of 1 eV) in 38 lines counted from another element's or from a metal's Fermi level. Our marks are 25% with nine right signs in ten for each of the first two groups, and 0.5 eV for the third. By those, the first misses. Without GeO₂'s values, whose miss led us to change Ge's PAW file, the first group was 0.29 eV (26.6%) off, and the first misses. 49 more measured values have no calculated one. A measured peak's assignment to a bonding is itself often inferred, and some were measured on another shell, as Ga's and Ge's 3d. Of the shifts in the first two groups, Si's 36 were 0.20 eV (10.8%) off. As a test of the frozen core, HSE06's shifts between gas molecules were set against all-electron ΔSCF in PySCF: Si 2p was, on average over 5 shifts, 0.26 eV (12%) too large. In r²SCAN, a cell of twice the area moved six shifts in three clean stacks by up to 0.04 eV (4% of a shift of 1 eV), and a 4 × 4 mesh of k-points by up to 0.01. A shift between two layers includes this model's interface dipole. Its error can only be judged from the band offsets, which have the functional's own error too.", "conventions": "A shift is positive where the binding energy is higher, and counts from a layer's mean line in the clean stack: Si 2p from that of the Si. A mean line is that of the layer's regular inner atoms, with their mean initial state and the mean screening of up to three of them. A shift's initial-state part is that of the core's Kohn–Sham level in the ground state, and its final-state part is the rest, which comes from how the hole is screened. Each binding energy is calculated as a difference from the same line in a gas, and put on an absolute scale by the measured Si 2p at 107.3 eV in SiH₄ (as given in Ozaki, arXiv:1607.05544, 2016). A shift uses no measured value. The valence edge of Si is its bulk's, at the layer's middle in the clean stack, in each functional's own bands, and a crystal's includes spin–orbit coupling. Its distance from this cell's last filled level is our DFT code's, with r²SCAN's for PBEsol. A measurement from the Fermi level is higher by that level's height over the edge. An IAO charge is an atom's charge in our DFT code's intrinsic atomic orbitals, in HSE06, without the hole. Atoms keep their numbers in the clean stack. A depth counts from the plane that divides two layers, which an interface's own atoms can lie on either side of. Both interfaces are Si(001) under nitrided SiO₂.", "mean_lines": [{"line": "Si 2p", "layer": "Si", "inner_atoms": 90, "of_which_a_hole_counts_in_the_mean": 1, "shift_eV": "the zero", "Si 2p binding energy from the valence edge of Si, eV": {"HSE06": 99.14, "r²SCAN": 99.28, "PBEsol": 99.6}, "standard_deviation_of_their_initial_state_shifts_in_PBEsol_eV": 0.07, "slope_of_the_layer's_initial_state_shifts_along_z_in_PBEsol_eV_per_nm": 0.01, "part of the line that is screening by the other layers, in the continuum model, eV": 0.02}, {"line": "Si 2p", "layer": "amorphous SiO₂", "inner_atoms": 15, "of_which_a_hole_counts_in_the_mean": 3, "shift_eV": {"HSE06": 4.03, "r²SCAN": 4.15, "PBEsol": 3.76}, "Si 2p binding energy from the valence edge of Si, eV": {"HSE06": 103.17, "r²SCAN": 103.43, "PBEsol": 103.36}, "standard_deviation_of_their_initial_state_shifts_in_PBEsol_eV": 0.15, "slope_of_the_layer's_initial_state_shifts_along_z_in_PBEsol_eV_per_nm": -0.05, "part of the line that is screening by the other layers, in the continuum model, eV": -0.24}], "atoms_with_a_hole": [{"atom": "Si128", "place": "1.2 Å into the Si from interface 1", "bonds_angstrom": {"N142": 1.764, "Si117": 2.351, "Si112": 2.376, "Si129": 2.515}, "iao_charge": 0.41, "Si 2p shift, eV": {"HSE06": 0.82, "r²SCAN": 0.82, "PBEsol": 0.72}, "parts_of_PBEsol's_shift_eV": {"initial_state": 0.52, "final_state": 0.2}}, {"atom": "Si126", "place": "1.2 Å into the Si from interface 1", "bonds_angstrom": {"O207": 1.684, "Si120": 2.319, "Si115": 2.342, "Si165": 2.363}, "iao_charge": 0.45, "Si 2p shift, eV": {"HSE06": 0.8, "r²SCAN": 0.8, "PBEsol": 0.7}, "parts_of_PBEsol's_shift_eV": {"initial_state": 0.29, "final_state": 0.41}}, {"atom": "Si150", "place": "0.9 Å into the amorphous SiO₂ from interface 1", "bonds_angstrom": {"O192": 1.613, "O212": 1.623, "O195": 1.631, "N137": 1.72}, "iao_charge": 1.75, "Si 2p shift, eV": {"HSE06": 3.49, "r²SCAN": 3.59, "PBEsol": 3.22}, "parts_of_PBEsol's_shift_eV": {"initial_state": 1.48, "final_state": 1.74}}, {"atom": "Si165", "place": "1.1 Å into the amorphous SiO₂ from interface 1", "bonds_angstrom": {"O223": 1.608, "O230": 1.661, "N141": 1.739, "Si126": 2.363}, "iao_charge": 1.34, "Si 2p shift, eV": {"HSE06": 2.51, "r²SCAN": 2.57, "PBEsol": 2.28}, "parts_of_PBEsol's_shift_eV": {"initial_state": 1.11, "final_state": 1.17}}, {"atom": "Si157", "place": "1.2 Å into the amorphous SiO₂ from interface 1", "bonds_angstrom": {"O214": 1.624, "O228": 1.636, "N138": 1.718, "N142": 1.744}, "iao_charge": 1.66, "Si 2p shift, eV": {"HSE06": 3.23, "r²SCAN": 3.33, "PBEsol": 2.97}, "parts_of_PBEsol's_shift_eV": {"initial_state": 1.43, "final_state": 1.54}}, {"atom": "Si131", "place": "1.3 Å into the amorphous SiO₂ from interface 1", "bonds_angstrom": {"O189": 1.635, "N140": 1.764, "N141": 1.819, "Si130": 2.44}, "iao_charge": 1.27, "Si 2p shift, eV": {"HSE06": 2.75, "r²SCAN": 2.78, "PBEsol": 2.49}, "parts_of_PBEsol's_shift_eV": {"initial_state": 1.5, "final_state": 0.99}}, {"atom": "Si184", "place": "2.8 Å into the amorphous SiO₂ from interface 1", "bonds_angstrom": {"O246": 1.634, "O227": 1.64, "N139": 1.788, "N141": 1.793}, "iao_charge": 1.65, "Si 2p shift, eV": {"HSE06": 3.88, "r²SCAN": 3.95, "PBEsol": 3.56}, "parts_of_PBEsol's_shift_eV": {"initial_state": 1.89, "final_state": 1.67}}, {"atom": "Si168", "place": "5.7 Å into the amorphous SiO₂ from interface 1", "bonds_angstrom": {"O198": 1.603, "O222": 1.608, "O208": 1.614, "O248": 1.619}, "iao_charge": 1.85, "Si 2p shift, eV": {"HSE06": 4.12, "r²SCAN": 4.24, "PBEsol": 3.83}, "parts_of_PBEsol's_shift_eV": {"initial_state": 1.51, "final_state": 2.32}}, {"atom": "Si147", "place": "5.8 Å into the amorphous SiO₂ from interface 1", "bonds_angstrom": {"H148": 1.459, "O196": 1.627, "O199": 1.628, "O206": 1.631}, "iao_charge": 1.58, "Si 2p shift, eV": {"HSE06": 3.46, "r²SCAN": 3.57, "PBEsol": 3.2}, "parts_of_PBEsol's_shift_eV": {"initial_state": 0.99, "final_state": 2.21}}, {"atom": "Si153", "place": "5.8 Å into the amorphous SiO₂ from interface 2", "bonds_angstrom": {"O231": 1.596, "O205": 1.622, "O241": 1.632, "O256": 1.651}, "iao_charge": 1.84, "Si 2p shift, eV": {"HSE06": 4.24, "r²SCAN": 4.36, "PBEsol": 3.96}, "parts_of_PBEsol's_shift_eV": {"initial_state": 1.65, "final_state": 2.31}}, {"atom": "Si149", "place": "4.4 Å into the amorphous SiO₂ from interface 2", "bonds_angstrom": {"O225": 1.621, "O221": 1.646, "O256": 1.647, "N144": 1.744}, "iao_charge": 1.75, "Si 2p shift, eV": {"HSE06": 4.08, "r²SCAN": 4.18, "PBEsol": 3.8}, "parts_of_PBEsol's_shift_eV": {"initial_state": 1.71, "final_state": 2.09}}, {"atom": "Si171", "place": "4.0 Å into the amorphous SiO₂ from interface 2", "bonds_angstrom": {"O222": 1.603, "O226": 1.609, "O203": 1.609, "O197": 1.61}, "iao_charge": 1.84, "Si 2p shift, eV": {"HSE06": 3.78, "r²SCAN": 3.9, "PBEsol": 3.51}, "parts_of_PBEsol's_shift_eV": {"initial_state": 1.28, "final_state": 2.23}}, {"atom": "Si1", "place": "0.2 Å into the amorphous SiO₂ from interface 2", "bonds_angstrom": {"O135": 1.616, "O251": 1.637, "O134": 1.639, "Si5": 2.357}, "iao_charge": 1.46, "Si 2p shift, eV": {"HSE06": 2.58, "r²SCAN": 2.66, "PBEsol": 2.36}, "parts_of_PBEsol's_shift_eV": {"initial_state": 1.19, "final_state": 1.17}}, {"atom": "Si3", "place": "0.4 Å into the Si from interface 2", "bonds_angstrom": {"O262": 1.653, "N143": 1.788, "Si12": 2.354, "Si13": 2.371}, "iao_charge": 0.95, "Si 2p shift, eV": {"HSE06": 1.8, "r²SCAN": 1.83, "PBEsol": 1.63}, "parts_of_PBEsol's_shift_eV": {"initial_state": 1.06, "final_state": 0.57}}, {"atom": "Si5", "place": "0.6 Å into the Si from interface 2", "bonds_angstrom": {"H136": 1.485, "Si15": 2.332, "Si14": 2.336, "Si1": 2.357}, "iao_charge": 0.0, "Si 2p shift, eV": {"HSE06": 0.15, "r²SCAN": 0.18, "PBEsol": 0.11}, "parts_of_PBEsol's_shift_eV": {"initial_state": -0.27, "final_state": 0.38}}, {"atom": "Si4", "place": "0.7 Å into the Si from interface 2", "bonds_angstrom": {"O188": 1.623, "O242": 1.638, "Si17": 2.327, "Si15": 2.334}, "iao_charge": 1.07, "Si 2p shift, eV": {"HSE06": 1.72, "r²SCAN": 1.77, "PBEsol": 1.56}, "parts_of_PBEsol's_shift_eV": {"initial_state": 0.86, "final_state": 0.7}}, {"atom": "Si14", "place": "1.9 Å into the Si from interface 2", "bonds_angstrom": {"Si2": 2.324, "Si5": 2.336, "Si25": 2.346, "Si22": 2.347}, "iao_charge": -0.1, "Si 2p shift, eV": {"HSE06": -0.15, "r²SCAN": -0.14, "PBEsol": -0.15}, "parts_of_PBEsol's_shift_eV": {"initial_state": -0.28, "final_state": 0.13}}, {"atom": "Si62", "place": "8.7 Å into the Si from interface 2", "bonds_angstrom": {"Si54": 2.355, "Si71": 2.355, "Si74": 2.356, "Si51": 2.359}, "iao_charge": 0.0, "Si 2p shift, eV": {"HSE06": 0.0, "r²SCAN": 0.0, "PBEsol": 0.0}, "parts_of_PBEsol's_shift_eV": {"initial_state": 0.0, "final_state": 0.0}}], "agreement_of_the_functionals_on_those_shifts": {"margin": 0.1, "all methods": {"on_each_atom's_sign": {"agree": 17, "disagree": 0, "too_close_to_tell": 1}, "on_each_pair's_order": {"agree": 147, "disagree": 0, "too_close_to_tell": 6}}, "r²SCAN against HSE06": {"on_each_atom's_sign": {"agree": 17, "disagree": 0, "too_close_to_tell": 1}, "on_each_pair's_order": {"agree": 147, "disagree": 0, "too_close_to_tell": 6}, "mean_difference": 0.0628, "mean_absolute_difference_as_percent_of_the_mean_size": 2.6, "mean_absolute_difference_in_changes_between_atoms_as_percent_of_their_mean_size": 3.0}, "PBEsol against HSE06": {"on_each_atom's_sign": {"agree": 17, "disagree": 0, "too_close_to_tell": 1}, "on_each_pair's_order": {"agree": 147, "disagree": 0, "too_close_to_tell": 6}, "mean_difference": -0.195, "mean_absolute_difference_as_percent_of_the_mean_size": 8.1, "mean_absolute_difference_in_changes_between_atoms_as_percent_of_their_mean_size": 6.6}}, "PBEsol's initial-state shifts of all the Si atoms, with no hole": [{"layer": "Si", "bonded_to": "three Si and one H", "atoms": 3, "mean_eV": -0.16, "range_eV": [-0.27, -0.05]}, {"layer": "Si", "bonded_to": "two N, one O and one Si", "atoms": 1, "mean_eV": 1.5}, {"layer": "Si", "bonded_to": "two O, one N and one Si", "atoms": 1, "mean_eV": 1.11}, {"layer": "Si", "bonded_to": "two Si, one N and one O", "atoms": 3, "mean_eV": 1.02, "range_eV": [0.93, 1.09]}, {"layer": "Si", "bonded_to": "three Si and one N", "atoms": 2, "mean_eV": 0.54, "range_eV": [0.52, 0.57]}, {"layer": "Si", "bonded_to": "three O and one Si", "atoms": 1, "mean_eV": 1.19}, {"layer": "Si", "bonded_to": "two O and two Si", "atoms": 7, "mean_eV": 0.91, "range_eV": [0.78, 1.05]}, {"layer": "Si", "bonded_to": "three Si and one O", "atoms": 6, "mean_eV": 0.5, "range_eV": [0.29, 0.73]}, {"layer": "Si", "bonded_to": "four Si", "atoms": 108, "mean_eV": -0.04, "range_eV": [-0.48, 0.22]}, {"layer": "amorphous SiO₂", "bonded_to": "three O and one H", "atoms": 1, "mean_eV": 0.99}, {"layer": "amorphous SiO₂", "bonded_to": "two N and two O", "atoms": 3, "mean_eV": 1.62, "range_eV": [1.43, 1.89]}, {"layer": "amorphous SiO₂", "bonded_to": "three O and one N", "atoms": 12, "mean_eV": 1.47, "range_eV": [1.23, 1.71]}, {"layer": "amorphous SiO₂", "bonded_to": "four O", "atoms": 21, "mean_eV": 1.46, "range_eV": [1.16, 1.65]}], "median minutes for one hole on 32 CPUs, with each functional starting from the last one's orbitals": {"PBEsol": 4.3, "r²SCAN": 5.9, "HSE06": 21.9}, "run_times": ["single points of the ground state in VASP, in PBEsol, then r²SCAN, then HSE06 (262 atoms): 2,719 s on 32 vCPUs (AMD EPYC).", "single points with a core hole in VASP, in PBEsol, then r²SCAN, then HSE06, 18 runs (262 atoms): 1,256 to 2,741 s each on 32 vCPUs (AMD EPYC, Intel Xeon)."]}